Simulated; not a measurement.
{"formula": "Mg4Te3S", "space_group": "Pmm2", "property": "Bader charges", "method": {"name": "r²SCAN+rVV10, with Bader's analysis of the density", "program": "our DFT code", "known_error": "In our tests on over 100 crystals, our DFT code's and VASP's mean charges of an element differed by 0.01 e in the median, and by about 0.3 e at most, in perchlorates, where our DFT code's match a calculation with all the electrons."}, "notes": ["A Bader charge is not an oxidation state: in a salt it's usually smaller, and in an alloy it also counts how the atoms share the space.", "Our own script averages the atoms' charges, and gives any maximum of the density on a bond between two like atoms of a non-metal or metalloid to those atoms.", "The values leave out spin–orbit coupling.", "The remaining notes are on the crystal's structure and ground state.", "The gap in r²SCAN+rVV10 is typically 20 to 30% too narrow, by our tests."], "caution": "The crystal's structure or ground state is in some doubt; see the notes after the results.", "structure": {"cell": {"a": 4.413, "b": 8.891, "c": 6.171}, "sites": [["Mg", "1a", 0, 0, 0], ["Mg", "1b", 0, 0.5, 0.0623], ["Mg", "2h", 0.5, 0.2737, 0.4969], ["Te", "1c", 0.5, 0, 0.2703], ["Te", "2g", 0, 0.2645, 0.7666], ["S", "1d", 0.5, 0.5, 0.2635]], "relaxed_in": "r²SCAN+rVV10", "starting_structure": "a calculated one from the Materials Project"}, "values": {"mean_charges_e": {"Mg": 1.63, "Te": -1.6, "S": -1.7}, "mean_basin_volumes_Å3": {"Mg": 7.3, "Te": 56.7, "S": 42.9}}, "ground_state": {"method": "r²SCAN+rVV10", "program": "our DFT code", "energy_above_hull_meV_per_atom": 44, "magnetic_order": "none"}, "notes_on_the_results": {"notes": ["The remaining notes are on the crystal's structure and ground state.", "Another structure of this formula, one from Alexandria in space group Pmn2_1, lies 15 meV per atom below the crystal."]}, "run_times": {"this_property": ["Our DFT code, r²SCAN+rVV10 single point with Bader charges (8 atoms, 144 k-points): 20 s on 4 vCPUs (AMD EPYC)."]}}